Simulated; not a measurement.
{"formula": "Cr2O(PO4)2", "space_group": "Pnma", "property": "band gap", "method": {"name": "HSE06, without phonons or spin–orbit coupling", "program": "dft", "known_error": "In our tests on 44 magnetic insulators of 3d metals, HSE06 missed the measured gap, mostly an edge of absorption, by 0.7 eV on average, and was usually too wide."}, "notes": ["HSE06 can hold up moments and open a false gap in a compound that is really a metal, as many with one d electron or a mixed valence are.", "The remaining notes are on the crystal's structure and ground state.", "r²SCAN+U can choose the wrong magnetic order, or give one to a crystal that really has none."], "caution": "The crystal's structure or ground state is in some doubt; see the notes after the results.", "structure": {"cell": {"a": 13.508, "b": 6.237, "c": 7.633}, "sites": [["Cr", "4a", 0, 0, 0], ["Cr", "4c", 0.1175, 0.25, 0.3457], ["P", "4c", 0.3038, 0.25, 0.409], ["P", "4c", 0.4392, 0.25, 0.8462], ["O", "4c", 0.0158, 0.25, 0.5073], ["O", "4c", 0.0449, 0.25, 0.1447], ["O", "4c", 0.217, 0.25, 0.5385], ["O", "4c", 0.2445, 0.25, 0.2345], ["O", "4c", 0.4934, 0.25, 0.6641], ["O", "8d", 0.1247, 0.5525, 0.3525], ["O", "8d", 0.1313, 0.5492, 0.9242]], "relaxed_in": "r²SCAN+U (U = 1 eV on Cr)", "starting_structure": "a calculated one from the Materials Project"}, "values": {"band_gap_eV": 0.54, "gap_type": "direct", "valence_top_at": "Γ", "conduction_bottom_at": "Γ", "least_direct_gap_eV": 0.54, "sizes_of_the_largest_moments_within_atomic_spheres_μB": {"Cr": 1.96, "O": 0.14}}, "ground_state": {"method": "r²SCAN+U", "program": "dft", "energy_above_hull_meV_per_atom": 94, "band_gap_eV": 0.0, "magnetic_order": "ferromagnetic"}, "notes_on_the_results": {"notes": ["Both edges belong to the majority spin.", "The structure was relaxed as a metal's, since r²SCAN+U leaves it no gap.", "The remaining notes are on the crystal's structure and ground state.", "The crystal comes out as a metal with its U, which suits insulators: a U favours moments, and an order of charges or orbitals that would open a gap can be missed."]}, "run_times": {"this_property": ["HSE06 single point with band energies, 3 runs (52 atoms, 24 k-points, spin-polarised): from 3.2 min (bands at 4 k-points) to 4.3 min (bands at 6 k-points) on 32 vCPUs (Intel Xeon), summing to 12 min.", "PBEsol+U single point, 6 runs (52 atoms, 4 k-points, spin-polarised): 23 to 27 s each on 4 vCPUs (Intel Xeon), summing to 2.6 min.", "PBEsol+U search for the lowest filling of the orbitals (52 atoms, 4 k-points, spin-polarised, light settings): 7.8 min on 4 vCPUs (Intel Xeon).", "Together these used 6.9 vCPU-hours."]}}